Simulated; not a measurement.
{"formula": "Eu2RhPdGa4", "space_group": "Amm2", "property": "plasma frequency and Fermi velocity", "method": {"name": "r²SCAN", "program": "The DFT code and BoltzTraP2 26.3.1", "known_error": "In our tests on 28 metals, its plasma frequencies missed the measured ones by 13% in the median and were mostly too high, most of all in the magnets Fe and FeSn, at 1.7 and 2.6 times the measured."}, "notes": ["BoltzTraP2 interpolated the bands from 605 irreducible k-points. The sums over the Fermi surface are at 300 K, without spin–orbit coupling. The plasma frequency is Drude's, unscreened. All electrons are taken to have one mean free path λ, which isn't calculated. Correlations that make electrons heavier are left out.", "These are the figures of the magnetic order that is given, and can change much with that order.", "The remaining notes are on the crystal's structure and ground state.", "r²SCAN puts Eu's filled 4f levels too high, which narrows the gap of a compound of divalent Eu or closes it, and its volume can be 5% too small.", "r²SCAN can choose the wrong magnetic order in a metal."], "structure": {"cell": {"a": 7.179, "b": 4.209, "c": 10.641}, "sites": [["Eu", "2a", 0, 0, 0], ["Eu", "2b", 0.5, 0, 0.119], ["Rh", "2a", 0, 0, 0.2729], ["Pd", "2b", 0.5, 0, 0.8425], ["Ga", "4c", 0.1902, 0, 0.7188], ["Ga", "4c", 0.303, 0, 0.399]], "relaxed_in": "r²SCAN", "starting_structure": "a calculated one from the Open Quantum Materials Database"}, "values": {"plasma_frequency_eV": 3.83, "rms_fermi_velocity_1e5_m_per_s": 3.88, "resistivity_times_mean_free_path_1e-16_ohm_m2": 15.0, "lowest_plasma_frequency_eV": 3.47, "highest_plasma_frequency_eV": 4.22, "resistivity_times_mean_free_path_along_best_axis_1e-16_ohm_m2": 11.9, "resistivity_times_mean_free_path_along_worst_axis_1e-16_ohm_m2": 17.3, "spin_polarisation_of_current_percent": -33}, "ground_state": {"method": "r²SCAN", "program": "dft", "energy_above_hull_meV_per_atom": 36, "magnetic_order": "ferromagnetic"}, "notes_on_the_results": {"notes": ["The plasma frequency is 4.22 eV along b, 3.78 along a and 3.47 along c, with a root mean square of 3.83.", "The resistivity times λ is 11.9 × 10⁻¹⁶ Ω m² along b, 17.2 along a and 17.3 along c, with a harmonic mean of 15.0.", "The mean plasma frequency is 2.22 eV for the majority spin and 3.13 eV for the minority spin, which add in squares. In these sums the two spins have 0.55 and 0.20 states per eV and atom, with root-mean-square velocities of 2.62 and 6.13 × 10⁵ m/s. With one relaxation time, the current's spin polarisation is 33%, in favour of the minority spin."]}, "run_times": {"this_property": ["r²SCAN single point with band energies, 5 runs (8 atoms, 576 k-points, spin-polarised): from 32 s (bands at 320 k-points) to 83 s (bands at 605 k-points) on 16 vCPUs, summing to 5.8 min.", "BoltzTraP2, band interpolation and Boltzmann transport, 3 runs (8 atoms, 24 bands): from 12 s (102 irreducible k-points) to 19 s (605 irreducible k-points) on 4 vCPUs (Intel Xeon), summing to 49 s.", "Together these used 96 vCPU-minutes."]}}